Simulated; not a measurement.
{"formula": "LaYGeSe", "space_group": "R3m", "property": "electric field gradients and quadrupole couplings", "method": {"name": "r²SCAN+rVV10", "program": "dft", "known_error": "In our tests on 74 crystals, 83 quadrupole couplings of various elements lay typically 10% from the measured ones, and within 25% four times in five, though small ones can be far off."}, "notes": ["The gradients are for atoms at rest. Vzz is the tensor's principal value of largest size. A coupling is the size of eQVzz/h, for the isotope's tabulated quadrupole moment Q (Stone, IAEA, INDC(NDS)-0833, 2021)."], "caution": "Some of these results are doubtful; see the notes after them.", "values": {"sites": {"La": {"Vzz_1e21_V_per_m2": 0.85, "asymmetry": 0.0, "Vzz_axis": "along c", "isotope": "139La", "quadrupole_coupling_size_MHz": 4.23, "highest_NQR_line_MHz": 0.906}, "Y": {"Vzz_1e21_V_per_m2": 0.37, "asymmetry": 0.0}, "Ge": {"Vzz_1e21_V_per_m2": 0.49, "asymmetry": 0.0, "isotope": "73Ge", "quadrupole_coupling_size_MHz": 2.3, "highest_NQR_line_MHz": 0.383}, "Se": {"Vzz_1e21_V_per_m2": -2.9, "asymmetry": 0.0}}}, "structure": {"cell": {"a": 4.247, "c": 20.916}, "sites": [["La", "3a", 0, 0, 0], ["Y", "3a", 0, 0, 0.4917], ["Ge", "3a", 0, 0, 0.7496], ["Se", "3a", 0, 0, 0.2404]], "relaxed_in": "r²SCAN+rVV10", "starting_structure": "a calculated one from the Alexandria database"}, "ground_state": {"method": "r²SCAN+rVV10", "program": "dft", "energy_above_hull_meV_per_atom": 39, "magnetic_order": "none"}, "notes_on_the_results": {"notes": ["At Y, Ge and Se, a coarser mesh of k-points may change the gradient by up to a quarter, or by 0.04 × 10²¹ V/m² where it is small."]}, "run_times": {"this_property": ["r²SCAN+rVV10 single point with electric field gradients, 2 runs (4 atoms): 10 s (4,000 k-points) and 28 s (8,788 k-points) on 16 vCPUs (AMD EPYC)."]}}